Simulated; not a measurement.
{"formula": "Cu2MgO4", "space_group": "I4_1/a", "property": "self-trapping of a carrier as a small polaron", "of": {"carrier": "electron"}, "method": {"name": "r²SCAN supercell at one k-point, searched from several distortions in PBEsol, with the carrier's self-interaction avoided by taking its energy from an orbital of the distorted, neutral cell and its forces from a run with a twentieth of it", "program": "VASP 6.6.1, with our DFT code for the permittivities", "known_error": "In 34 cases in oxides and halides, of which only three were free holes, it agreed with measurement on whether a carrier traps itself."}, "notes": ["A starting distortion around a single atom was calculated for Cu, and for no other element.", "The remaining notes are on the crystal's structure and ground state.", "In our tests on oxides and fluorides of Cu or Ag that is beyond divalent, the gap in r²SCAN was typically 45 to 65% narrower than HSE06's, which may itself be too wide."], "structure": {"origin_choice": 2, "cell": {"a": 5.368, "c": 9.313}, "sites": [["Cu", "8c", 0, 0, 0], ["Mg", "4b", 0, 0.25, 0.625], ["O", "16f", 0.1569, 0.0468, 0.8272]], "relaxed_in": "r²SCAN", "starting_structure": "a calculated one from the Alexandria database"}, "values": {"trapping_energy_eV": 0.0}, "ground_state": {"method": "r²SCAN", "program": "our DFT code", "energy_above_hull_meV_per_atom": 12, "magnetic_order": "none"}, "notes_on_the_results": {"notes": ["The supercell has 84 atoms, and its images lie 9.7 Å apart. In that cell, at one mean-value k-point, away from Γ, VASP relaxed two starting distortions with PBEsol, in which none bound the electron, and then the likeliest of them with r²SCAN. In r²SCAN, at that k-point, the undistorted cell's lowest empty orbital is 53% on Cu and 45% on O, counting only what lies within spheres about the atoms, which would miss much of it if it is s-like.", "No self-trapped electron was found. From the likeliest starting structure it spread too far to count as localised in both functionals, even when the forces that it exerts on the atoms were artificially increased. So the trapping energy is given as 0. A large polaron, wider than the cell, isn't ruled out."]}, "run_times": {"this_property": ["Our DFT code, r²SCAN single point (14 atoms, 75 k-points): 3 s on 4 vCPUs (AMD EPYC).", "Our DFT code, r²SCAN DFPT Γ-point phonons, permittivity and Born charges with their ground state (14 atoms, 6×6×6 k-mesh, further k-points of its own for the field's response): 47 s on 16 vCPUs (AMD EPYC).", "pydefect, finite-size charge corrections: 3 s on 4 vCPUs (Intel Xeon)."]}}